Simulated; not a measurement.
{"formula": "Ca2In2O5", "space_group": "Ima2", "property": "orbital make-up of the electronic states", "method": {"name": "r²SCAN, with Löwdin's projections of the states", "program": "our DFT code", "known_error": "In our tests on 61 crystals, our DFT code and VASP agreed within 0.05 eV on a centre and 1 point on a share nine times in ten, but another choice of orbitals often changes a share by 10 to 60% of itself, and typically moves a centre by 0.1 eV, or by 0.3 for an early metal's d and 0.7 for a metal's p."}, "notes": ["Our DFT code projects the states on free atoms' orbitals, made orthogonal by Löwdin's method, and our own script averages over energy, so counts and shares are approximate.", "A shell's centre is the mean energy of the middle 80% of its filled states, over all its element's atoms, and its marks are the means around their 10% and 90% points. Its count includes its share of the bonds, so a formally empty shell has one too.", "What a shell has below the lowest energy that is counted, as in the 2s bands of N, O and F, is left out, so its count can be short.", "Energies are from the valence-band top, and states are counted down to −12 eV, or −17 for In 5s. A shell may have gaps between its marks, so its centre is a mean and needn't be a level. Weight in a distant band can pull a mark far out, and the centre too.", "The shares of the highest filled and the lowest empty state are means over any states that are degenerate with them. Those within 0.3 eV can differ, since a flatter band nearby can outweigh that state.", "The empty d shell of Ca is projected on for the shares, and not for the counts.", "The d shell of Ca is wide enough to take in part of the neighbours' states, so its weight in the filled states can be too high.", "These states are calculated without spin–orbit coupling, which would split In 5p.", "The remaining notes are on the crystal's structure and ground state.", "The gap of an oxide of Zn, Cd, In or tetravalent Sn in r²SCAN is often half the real one."], "caution": "Some of these results are doubtful; see the notes after them.", "structure": {"cell": {"a": 15.039, "b": 5.889, "c": 5.76}, "sites": [["Ca", "8c", 0.1103, 0.0164, 0], ["In", "4a", 0, 0, 0.4731], ["In", "4b", 0.25, 0.547, 0.0196], ["O", "4b", 0.25, 0.619, 0.38], ["O", "8c", 0.0335, 0.7393, 0.2292], ["O", "8c", 0.1395, 0.1137, 0.4018]], "relaxed_in": "r²SCAN", "starting_structure": "a guess, made by putting other elements into another crystal's structure, and relaxing or resizing it with learned potentials"}, "values": {"filled_shells": {"In 5s": {"electrons_per_atom": 0.6, "centre_eV": -5.32, "lower_mark_eV": -6.2, "upper_mark_eV": -3.7}, "In 5p": {"electrons_per_atom": 0.8, "centre_eV": -3.33, "lower_mark_eV": -4.5, "upper_mark_eV": -2.0}, "O 2p": {"electrons_per_atom": 5.1, "centre_eV": -2.32, "lower_mark_eV": -4.4, "upper_mark_eV": -1.1}}, "shares_within_0.3_eV_of_the_valence_band_top_percent": {"O 2p": 92, "In 5p": 1, "Ca 3d": 1, "the rest": 7}, "shares_within_0.3_eV_of_the_conduction_band_bottom_percent": {"In 5s": 29, "O 2p": 19, "In 5p": 2, "Ca 3d": 1, "the rest": 49}, "shares_of_the_highest_filled_state_percent": {"O 2p": 93, "the rest": 7}, "shares_of_the_lowest_empty_state_percent": {"In 5s": 29, "O 2p": 16, "the rest": 54}}, "ground_state": {"method": "r²SCAN", "program": "our DFT code", "energy_above_hull_meV_per_atom": 101, "magnetic_order": "none"}, "notes_on_the_results": {"notes": ["The rest of the states lies in shells that aren't named, such as most elements' outer s, or in no orbital, as between the atoms. At the conduction-band bottom it is so large that the named shells are a poor description. Most metals' empty p shells aren't projected on, so their neighbours' counts and shares take in part of that weight.", "The remaining notes are on the crystal's structure and ground state.", "Another structure of this formula, one from the Materials Project in space group Pnma, lies 31 meV per atom below the crystal."]}, "run_times": {"this_property": ["Our DFT code, r²SCAN single point with density of states, 2 runs (18 atoms, 5×5×5 k-mesh, 11×11×11 k-mesh for the density of states): 67 s to 1.7 min each on 16 vCPUs (AMD EPYC).", "Of these, the runs added for the analysis of the shells (methods run: r²SCAN) used 18 vCPU-minutes.", "Of these, the runs added for the analysis of the band edges (methods run: r²SCAN) used 27 vCPU-minutes.", "A calculation may also rest on runs that weren't added for it."]}}